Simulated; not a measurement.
{"formula": "C2H8CoMoN2O4", "space_group": "P2_1/c", "property": "magnetic ground state among collinear orders", "method": {"name": "r²SCAN+rVV10", "program": "dft", "known_error": "On insulators without a U in our tests, it told rightly whether a magnet has a net moment or is an antiferromagnet in 124 of 135, missed measured ordered moments by 0.4 μB on average, and gave an order to 9 of 22 that really have none. Its competing phases and elements may have used any of our builds. Put on one zero, their energies agreed within 0.13 meV per atom in nine of ten, but about one magnetic run in fifty ended in another state."}, "notes": ["The moments are spins alone, and a site's is that within a sphere whose radius is about 0.4 of its atom's shortest bond.", "A label such as O2 counts that element's sites, in the structure's order.", "Without a U, the gap in r²SCAN+rVV10 of a compound with moments on an open d shell can be several times too narrow."], "caution": "Some of these results are doubtful; see the notes after them.", "values": {"magnetic_order": "ferromagnetic", "kind_of_order_is_decided_in_this_method": false, "net_moment_μB_per_formula_unit": 3.0, "magnetisation_T": 0.21, "site_moments_μB": {"Co": 2.53, "O2": 0.04, "O3": 0.05, "O4": 0.03}, "list_of_orders": [{"order": "spins opposed in none of the Co–Co pairs at 3.11 Å, half at 5.56 Å and none at 7.69 Å", "energy_meV_per_magnetic_atom": -0.8}, {"order": "spins opposed in none of the Co–Co pairs at 3.11 Å, half at 5.56 Å and all at 7.69 Å", "energy_meV_per_magnetic_atom": -0.8}, {"order": "spins opposed in none of the Co–Co pairs at 3.11 Å, all at 5.56 Å and none at 7.69 Å", "energy_meV_per_magnetic_atom": -0.4}, {"order": "spins opposed in none of the Co–Co pairs at 3.11 Å, all at 5.56 Å and all at 7.69 Å", "energy_meV_per_magnetic_atom": -0.4}, {"order": "parallel spins", "energy_meV_per_magnetic_atom": 0}, {"order": "spins opposed in all of the Co–Co pairs at 3.11 Å, half at 5.56 Å and none at 7.69 Å", "energy_meV_per_magnetic_atom": 1.8}]}, "structure": {"cell": {"a": 10.19, "b": 9.518, "c": 7.089, "beta": 106.93}, "sites": [["N", "4e", 0.1638, 0.049, 0.2604], ["N", "4e", 0.3282, 0.691, 0.8045], ["H", "4e", -0.0059, 0.5946, 0.6788], ["H", "4e", 0.1073, 0.5931, 0.5283], ["H", "4e", 0.1293, 0.1308, 0.1667], ["H", "4e", 0.1391, 0.6943, 0.2507], ["H", "4e", 0.1415, 0.0731, 0.3884], ["H", "4e", 0.1794, 0.6897, 0.9538], ["H", "4e", 0.3452, 0.7388, 0.6859], ["H", "4e", 0.3942, 0.7382, 0.924], ["Co", "4e", 0.377, 0.025, 0.3127], ["Mo", "4e", 0.3413, 0.1026, 0.7923], ["C", "4e", 0.1012, 0.5856, 0.679], ["C", "4e", 0.184, 0.703, 0.8028], ["O", "4e", 0.1693, 0.1337, 0.6689], ["O", "4e", 0.3548, 0.0093, 0.0143], ["O", "4e", 0.4115, 0.0064, 0.624], ["O", "4e", 0.424, 0.2324, 0.346]], "relaxed_in": "r²SCAN+rVV10", "starting_structure": "a measured one from the Crystallography Open Database"}, "ground_state": {"method": "r²SCAN+rVV10", "program": "dft", "energy_above_hull_meV_per_atom": 78}, "notes_on_the_results": {"notes": ["By their coarse meshes of k-points, the list's energies can be several meV off.", "Its volume ends 5% smaller than in the measured structure from which it began. The calculation leaves out thermal and zero-point expansion.", "The magnetic order is undecided, since the lowest states are too close to rank with confidence. One of them has opposed spins and no net moment, and the values are for another.", "No state is clearly lower than this one, of those found from 16 collinear starts. The list's distances and energies, per Co, are from rougher runs with fewer k-points, on the structure relaxed from parallel spins. With the full k-points, and relaxed only where that promised a gain, the best other state lies 0.8 meV per Co lower. That is so slight that parallel spins are shown by convention. The gap depends on the order: in r²SCAN+rVV10 and on the same k-points, another state, with opposed spins and no net moment, has a gap that is 0.11 eV wider. In the rougher runs, an opposed order at +1.8 meV per Co has a gap in r²SCAN+rVV10 that is 0.17 eV wider than parallel spins'. The list leaves out further states, from 0.0 up."]}}